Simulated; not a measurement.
{"formula": "AgGaO2", "space_group": "R3m", "property": "large polarons", "method": {"name": "r²SCAN, by Fröhlich's model and Feynman's solution of it, from the band masses, the Born charges and the vibrations at Γ", "program": "dft", "known_error": "In our tests on six simple semiconductors and halides, the electrons' coupling lay within 20% of the value that follows from measurements in five (listed by Devreese, arXiv:cond-mat/0004497) and was half of it in CuCl (whose measured phonon we took from memory), and holes, edges of d or f bands and compounds of Pb, Bi or Po weren't tested."}, "notes": ["Masses are in electron masses, at the polar phonons' energy from each band edge, and α is the Fröhlich coupling. The model leaves out short-range forces, which can trap a carrier whatever its α.", "Here k is in the reciprocal vectors of the cell that is given.", "The remaining notes are on the crystal's structure and ground state.", "r²SCAN puts Cu's and Ag's filled d levels too high, so such a compound's gap is typically 0.8 to 1.5 eV too narrow, and can close."], "caution": "Some of these results are doubtful; see the notes after them.", "structure": {"cell": {"a": 2.959, "c": 18.361}, "sites": [["Ag", "3a", 0, 0, 0], ["Ga", "3a", 0, 0, 0.162], ["O", "3a", 0, 0, 0.4366], ["O", "3a", 0, 0, 0.8821]], "relaxed_in": "r²SCAN", "starting_structure": "a calculated one from the Alexandria database"}, "values": {"electron_frohlich_coupling": null, "electron_polaron_binding_meV": null, "electron_polaron_mass_m_e": null, "hole_frohlich_coupling": null, "hole_polaron_binding_meV": null, "hole_polaron_mass_m_e": null, "mean_longitudinal_polar_phonon_meV": null}, "ground_state": {"method": "r²SCAN", "program": "dft", "energy_above_hull_meV_per_atom": 81, "magnetic_order": "none"}, "notes_on_the_results": {"notes": ["A vibration at Γ is imaginary, at 54i cm⁻¹, so the crystal would distort. That vibration's kinetic energy is 49% Ag, 34% Ga and 17% O.", "ε∞ is 5.58. What follows is for the undistorted crystal, and leaves out any vibration that stays imaginary with the long wave's own field. By the others, 1/ε∞ − 1/ε₀, as a mean over directions, is 0.0969. The longitudinal polar modes that screen most lie between 50 and 79 meV. Of all this, only ε∞ counts as a value.", "Electrons, at Γ: the conductivity mass is 0.24, and α uses ⟨√m⟩² = 0.24. Summed over the polar modes, α is 0.70, and with a mean phonon of 65 meV the length √(ħ/2mω) is 15.5 Å. The polaron is bound by 45.7 meV, and its mass is 0.28. None of these numbers for the electrons counts as a value, since the crystal would distort.", "Holes, at the zone-boundary point k = (0.5, 0, 0.5): the conductivity mass is 1.6, and α uses ⟨√m⟩² = 2.0. Summed over the polar modes, α is 2.03, and with a mean phonon of 64 meV the length √(ħ/2mω) is 5.4 Å. That is only a few atomic spacings, so the model's values are rough, and the carrier may well trap itself and hop. The polaron is bound by 134 meV, and its mass is 2.9. With the band's anisotropy, the coupling is taken to add to the polaron's mass as α = 2.93 would in a round band. By direction and band, the masses run from about 0.83 to 16 or more, so one mass stands for them only roughly. None of these numbers for the holes counts as a value, since the crystal would distort.", "With so narrow a calculated gap, ε∞ and a light band's mass can be far off, and the polarons' values with them.", "The remaining notes are on the crystal's structure and ground state.", "The crystal lies 81 meV per atom above another structure of this formula, one from the Materials Project in space group P6_3/mmc."]}, "run_times": {"this_property": ["r²SCAN DFPT Γ-point phonons, permittivity and Born charges with their ground state (4 atoms, 432 k-points, further k-points of its own for the field's response): 43 s on 4 vCPUs (Intel Xeon).", "r²SCAN single point with band energies, 2 runs (4 atoms, 578 k-points): 11 s (bands at 56 k-points) and 11 s (bands at 98 k-points) on 4 vCPUs (Intel Xeon).", "Together these used 4.3 vCPU-minutes."]}}